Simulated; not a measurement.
{"material": "amorphous SiO₂/largely crystalline HfO₂ with an oxide layer of 75% B and 25% La", "family": "dipole layers between amorphous silica and largely crystalline hafnia", "design": {"dopant": "B", "codopant": "La", "share": 25}, "added_cations_1e14_per_cm2": {"B": 5.44, "La": 1.81}, "method": "Learned potentials made this structure. NEP89 quenched the two films, and PET-MAD relaxed them, and then, with every mass set to 25 u, melted the middle of the stack at 5000 K, held it at 3200 K for 4.5 ps, cooled it to 1400 K in 9 ps and then to 100 K, and relaxed it. r²SCAN at 500 eV (PAW, Γ point, dipole correction) then relaxed it for up to 12 steps, towards 0.12 eV/Å. Atoms tagged 0 stayed where the potentials put them, and those tagged 2 moved as one body. The undoped stacks' and crystalline oxides' values were calculated beforehand in the DFT code, with the same PAW files. A threshold shift is the vacuum step of a blank, which is the same stack with a layer of HfO₂, less this stack's.", "check_against_measurements": "This method missed its check: for six elements, differences between mean shifts were 0.32 V off, where 0.25 was allowed and predicting no change gives 0.44. That supports a large change's direction, and not its size. The other quantities are unchecked.", "limits": "There is no silicon channel, gate metal or fixed charge, and the layer was put at the interface by hand. The potentials have no explicit long-range electrostatics. PET-MAD's energies favour large dipoles more than r²SCAN's do, so it probably exaggerates differences between layers. The slab's free faces can set its gap. The melt's height is fixed by an assumed volume for each oxide, which the added thickness mostly repeats.", "note": "This is one small glass. Its step scatters from glass to glass by 0.6 to 1.2 V, depending on the layer, so only the mean of many is a prediction. A state's shares are as the DFT code divides it among the atoms, and another division would give other shares.", "zero_of_the_shifts": "The blank only adds HfO₂ to HfO₂, which should shift nothing, yet its vacuum step lies 0.26 ± 0.05 V from that of the stack with no layer, for an unknown cause. So the zero of these shifts is unsure by about that much, and those from the blank were mostly more negative than the measured ones.", "threshold_shift_of_all_cells_V": {"mean": -0.348, "standard_error": 0.078, "cells": 126, "mean_from_the_stack_with_no_layer": -0.085}, "r2SCAN": {"vacuum_step_hafnia_less_silica_eV": -1.028, "slab_gap_eV": 4.177, "highest_filled_state_shares": {"O": 0.95, "Si": 0.0, "Hf": 0.05, "B": 0.0, "La": 0.0}, "lowest_empty_state_shares": {"O": 0.43, "Si": 0.0, "Hf": 0.54, "B": 0.02, "La": 0.01}, "threshold_shift_V": 0.112, "largest_force_left_eV_per_angstrom": 0.108, "dopants": {"B": {"effective_coordination_number": 2.97, "oxygen_bond_angstrom": 1.373, "share_of_its_oxygens_on_Si": 0.19, "share_of_its_oxygens_on_Hf": 0.69}, "La": {"effective_coordination_number": 4.55, "oxygen_bond_angstrom": 2.358, "share_of_its_oxygens_on_Si": 0.6, "share_of_its_oxygens_on_Hf": 0.4}}, "Si_O_Si_bridges": 43, "oxygens_on_one_Si": 10, "O_O_bonds": 0}, "structure_from_the_learned_potentials": {"cell_angstrom": [10.5, 10.5, 29.0], "elements": "O O O O O O O O O O Si O O Si O Si O Si Si Si O O Si O Si Si O O O O O O O O O Si Si Si Si O O O O Si Si Si Si O O O O O O Si O Si Si Si O Si Si O O O Si O O O O O O O O O Hf O O Hf O O O O Hf Hf O Hf Hf O O O O O O O Hf Hf Hf O O O Hf O O O O Hf O O O O O Hf Hf O O O O Hf O O O Hf Hf O O Hf Hf O O O Hf O Hf O O Hf Hf O Hf O Hf O O O O O B O O O O B O B B O B La O O B O La O", "tags": "11111101011001100110110011000111111010000000110010101101010001010100000021221212222211112112111112211221111222121222221121212211222221111121221111111111111111111111", "positions_angstrom": [[4.305, 0.562, 15.169], [4.176, 5.052, 13.035], [9.406, 9.834, 10.818], [1.161, 0.504, 10.13], [9.924, 4.219, 10.474], [8.666, 2.363, 14.051], [4.453, 9.65, 6.799], [7.588, 4.318, 15.985], [8.537, 1.467, 6.35], [9.049, 6.671, 10.841], [3.22, 5.806, 11.959], [7.376, 3.233, 5.037], [0.946, 4.693, 7.039], [4.402, 2.022, 14.376], [5.489, 0.334, 10.683], [6.876, 3.673, 8.96], [5.668, 2.308, 6.562], [4.213, 0.834, 11.627], [1.684, 2.03, 10.343], [7.638, 4.477, 6.078], [7.436, 4.739, 10.017], [7.0, 2.11, 9.43], [7.037, 1.801, 5.822], [3.736, 7.984, 8.858], [9.8, 1.235, 14.312], [10.339, 10.261, 9.575], [4.227, 7.091, 6.451], [0.634, 2.072, 6.63], [2.06, 8.692, 6.932], [9.821, 7.968, 12.872], [4.791, 1.801, 12.838], [4.027, 5.988, 10.533], [7.514, 9.092, 12.405], [0.863, 2.669, 11.648], [10.088, 5.191, 12.812], [10.15, 5.696, 7.062], [9.207, 6.526, 12.444], [1.544, 3.213, 7.368], [5.978, 0.838, 9.209], [6.539, 0.26, 5.445], [0.088, 8.867, 8.764], [5.784, 6.479, 8.427], [7.687, 3.846, 7.576], [4.573, 2.698, 7.688], [6.54, 7.792, 12.29], [4.862, 7.053, 9.669], [0.469, 8.68, 7.182], [9.09, 5.178, 5.937], [5.936, 7.691, 10.773], [5.279, 3.87, 8.602], [5.425, 7.663, 13.433], [10.352, 9.984, 6.407], [3.211, 1.848, 10.827], [9.118, 9.361, 12.327], [9.738, 0.863, 8.537], [0.471, 4.262, 11.691], [5.798, 6.813, 6.82], [8.935, 5.349, 9.944], [4.536, 1.378, 8.644], [9.944, 0.983, 6.936], [3.575, 8.362, 7.269], [7.582, 6.493, 12.858], [6.461, 5.6, 5.991], [0.847, 1.728, 14.416], [6.073, 9.755, 6.662], [3.513, 10.097, 12.347], [9.519, 5.755, 8.556], [6.605, 8.215, 6.51], [3.15, 3.108, 7.027], [6.627, 10.364, 8.077], [1.504, 2.949, 8.956], [10.481, 7.232, 6.665], [4.659, 1.381, 22.146], [8.137, 2.807, 17.614], [1.157, 8.102, 23.535], [1.154, 9.356, 21.952], [8.29, 7.813, 18.122], [6.405, 5.518, 22.435], [6.148, 6.872, 16.296], [1.159, 6.631, 22.148], [6.405, 4.143, 23.905], [8.153, 9.358, 21.952], [9.906, 5.52, 22.435], [4.658, 2.851, 23.537], [4.633, 5.209, 18.163], [0.992, 3.71, 19.858], [1.029, 9.128, 19.893], [10.18, 5.296, 20.294], [8.156, 6.634, 22.145], [5.265, 9.041, 15.806], [2.82, 0.035, 20.366], [1.16, 4.105, 21.955], [9.249, 0.726, 15.78], [6.423, 8.128, 19.91], [4.757, 3.967, 19.844], [9.758, 6.354, 18.743], [3.057, 6.62, 18.504], [2.908, 1.703, 23.963], [2.906, 4.144, 23.914], [2.864, 8.093, 19.894], [8.188, 9.158, 19.885], [9.902, 1.704, 23.962], [2.908, 6.955, 23.963], [6.133, 5.492, 20.238], [7.598, 8.603, 15.538], [7.507, 2.24, 15.676], [0.137, 8.456, 16.287], [6.406, 9.395, 23.91], [8.157, 1.386, 22.137], [4.656, 6.633, 22.144], [0.986, 7.41, 18.246], [9.904, 0.268, 22.436], [8.039, 1.779, 19.578], [6.405, 6.952, 23.962], [9.906, 6.954, 23.961], [4.662, 9.357, 21.95], [4.654, 4.106, 21.954], [2.906, 0.269, 22.435], [2.77, 5.324, 20.084], [9.839, 10.455, 20.383], [1.155, 1.381, 22.152], [4.64, 9.269, 19.759], [4.658, 8.102, 23.535], [9.858, 7.901, 20.084], [2.907, 9.395, 23.904], [8.156, 2.852, 23.531], [8.912, 9.432, 16.704], [6.694, 0.178, 20.318], [8.156, 4.11, 21.949], [6.411, 1.701, 23.96], [8.156, 8.103, 23.536], [9.905, 4.146, 23.906], [6.409, 0.266, 22.434], [4.38, 0.119, 18.297], [9.855, 2.632, 19.865], [2.705, 1.064, 18.651], [6.311, 6.582, 18.54], [6.303, 2.775, 19.588], [1.156, 2.854, 23.539], [8.073, 5.214, 18.151], [2.907, 5.516, 22.44], [9.901, 9.396, 23.908], [3.01, 2.745, 19.811], [8.323, 0.032, 18.309], [1.467, 2.621, 17.838], [2.659, 7.177, 12.575], [1.196, 7.842, 16.878], [6.514, 0.562, 16.088], [1.888, 4.963, 11.515], [1.067, 3.704, 15.754], [5.64, 2.9, 14.977], [5.391, 10.414, 15.756], [0.622, 4.766, 17.912], [1.042, 3.687, 17.12], [6.351, 8.149, 15.869], [2.975, 2.73, 14.729], [7.949, 4.158, 17.293], [3.258, 8.652, 14.012], [9.722, 10.493, 13.301], [4.665, 7.776, 18.301], [1.632, 2.701, 14.964], [1.265, 10.248, 18.284], [5.882, 5.371, 14.413], [2.415, 7.47, 16.456]]}, "structure_after_r2SCAN": {"cell_angstrom": [10.5, 10.5, 29.0], "elements": "O O O O O O O O O O Si O O Si O Si O Si Si Si O O Si O Si Si O O O O O O O O O Si Si Si Si O O O O Si Si Si Si O O O O O O Si O Si Si Si O Si Si O O O Si O O O O O O O O O Hf O O Hf O O O O Hf Hf O Hf Hf O O O O O O O Hf Hf Hf O O O Hf O O O O Hf O O O O O Hf Hf O O O O Hf O O O Hf Hf O O Hf Hf O O O Hf O Hf O O Hf Hf O Hf O Hf O O O O O B O O O O B O B B O B La O O B O La O", "tags": "11111101011001100110110011000111111010000000110010101101010001010100000021221212222211112112111112211221111222121222221121212211222221111121221111111111111111111111", "positions_angstrom": [[4.392, 0.653, 15.115], [4.172, 5.04, 13.013], [9.404, 9.858, 10.793], [1.178, 0.512, 10.127], [9.916, 4.213, 10.473], [8.746, 2.444, 13.907], [4.453, 9.65, 6.799], [7.676, 4.423, 15.84], [8.537, 1.467, 6.35], [9.084, 6.681, 10.816], [3.226, 5.817, 11.95], [7.376, 3.233, 5.037], [0.946, 4.693, 7.039], [4.469, 2.1, 14.313], [5.489, 0.333, 10.677], [6.876, 3.673, 8.96], [5.668, 2.308, 6.562], [4.222, 0.883, 11.597], [1.689, 2.043, 10.34], [7.638, 4.477, 6.078], [7.436, 4.741, 10.018], [6.999, 2.111, 9.428], [7.037, 1.801, 5.822], [3.736, 7.984, 8.858], [9.88, 1.325, 14.192], [10.357, 10.268, 9.568], [4.227, 7.091, 6.451], [0.634, 2.072, 6.63], [2.06, 8.692, 6.932], [9.829, 8.001, 12.844], [4.839, 1.856, 12.777], [4.047, 6.002, 10.536], [7.525, 9.137, 12.375], [0.875, 2.689, 11.641], [10.11, 5.223, 12.791], [10.15, 5.696, 7.062], [9.233, 6.555, 12.417], [1.544, 3.213, 7.368], [5.978, 0.838, 9.209], [6.539, 0.26, 5.445], [0.088, 8.867, 8.764], [5.784, 6.479, 8.427], [7.687, 3.846, 7.576], [4.573, 2.698, 7.688], [6.568, 7.828, 12.246], [4.868, 7.064, 9.663], [0.469, 8.68, 7.182], [9.09, 5.178, 5.937], [5.956, 7.724, 10.737], [5.279, 3.87, 8.602], [5.457, 7.698, 13.389], [10.352, 9.984, 6.407], [3.225, 1.899, 10.8], [9.13, 9.395, 12.304], [9.738, 0.863, 8.537], [0.48, 4.283, 11.672], [5.798, 6.813, 6.82], [8.934, 5.348, 9.941], [4.536, 1.378, 8.644], [9.944, 0.983, 6.936], [3.575, 8.362, 7.269], [7.601, 6.532, 12.8], [6.461, 5.6, 5.991], [0.93, 1.804, 14.299], [6.073, 9.755, 6.662], [3.491, 10.178, 12.326], [9.519, 5.755, 8.556], [6.605, 8.215, 6.51], [3.15, 3.108, 7.027], [6.627, 10.364, 8.077], [1.504, 2.949, 8.956], [10.481, 7.232, 6.665], [4.782, 1.6, 21.977], [8.284, 2.95, 17.474], [1.279, 8.321, 23.367], [1.277, 9.575, 21.784], [8.38, 7.972, 17.977], [6.528, 5.737, 22.267], [6.276, 6.989, 16.163], [1.282, 6.85, 21.979], [6.528, 4.362, 23.737], [8.275, 9.577, 21.784], [10.029, 5.738, 22.267], [4.781, 3.07, 23.369], [4.757, 5.388, 18.008], [1.133, 3.917, 19.699], [1.142, 9.342, 19.727], [10.319, 5.51, 20.126], [8.278, 6.852, 21.977], [5.381, 9.142, 15.684], [2.937, 0.252, 20.19], [1.282, 4.324, 21.787], [9.359, 0.869, 15.681], [6.533, 8.323, 19.764], [4.904, 4.148, 19.688], [9.881, 6.534, 18.576], [3.186, 6.816, 18.365], [3.031, 1.922, 23.794], [3.028, 4.363, 23.745], [2.983, 8.301, 19.736], [8.296, 9.34, 19.733], [10.024, 1.923, 23.794], [3.031, 7.173, 23.795], [6.258, 5.69, 20.08], [7.714, 8.712, 15.372], [7.616, 2.34, 15.558], [0.238, 8.593, 16.142], [6.528, 9.613, 23.742], [8.279, 1.605, 21.968], [4.779, 6.852, 21.975], [1.116, 7.589, 18.103], [10.026, 0.487, 22.268], [8.201, 1.952, 19.426], [6.528, 7.171, 23.794], [10.029, 7.173, 23.793], [4.785, 9.576, 21.782], [4.776, 4.325, 21.786], [3.028, 0.487, 22.267], [2.897, 5.527, 19.938], [9.94, 10.677, 20.21], [1.278, 1.6, 21.984], [4.764, 9.466, 19.593], [4.78, 8.321, 23.367], [9.979, 8.109, 19.903], [3.029, 9.614, 23.736], [8.279, 3.071, 23.363], [9.001, 9.555, 16.562], [6.82, 0.383, 20.151], [8.279, 4.329, 21.781], [6.534, 1.92, 23.792], [8.278, 8.322, 23.368], [10.027, 4.365, 23.738], [6.531, 0.485, 22.266], [4.505, 0.308, 18.118], [10.004, 2.843, 19.717], [2.838, 1.258, 18.476], [6.436, 6.773, 18.388], [6.465, 2.98, 19.444], [1.279, 3.073, 23.371], [8.205, 5.368, 17.977], [3.03, 5.735, 22.272], [10.024, 9.614, 23.739], [3.158, 2.945, 19.636], [8.444, 0.177, 18.147], [1.594, 2.825, 17.691], [2.686, 7.185, 12.588], [1.301, 7.994, 16.739], [6.636, 0.652, 15.972], [1.892, 4.989, 11.484], [1.104, 3.813, 15.59], [5.715, 2.969, 14.908], [5.497, 10.514, 15.665], [0.723, 4.962, 17.72], [1.129, 3.863, 16.956], [6.472, 8.259, 15.711], [3.048, 2.798, 14.689], [8.072, 4.297, 17.144], [3.31, 8.713, 13.977], [9.769, 10.531, 13.251], [4.792, 7.968, 18.15], [1.695, 2.79, 14.854], [1.398, 10.437, 18.105], [5.897, 5.428, 14.354], [2.522, 7.624, 16.302]]}, "run_times": ["melt and quench of 2 cells with the learned potential PET-MAD, 64 runs (164 atoms): 2,804 to 8,060 s each on 4 vCPUs (AMD EPYC, Intel Xeon).", "r²SCAN relaxation, 128 runs (164 atoms): 140 to 1,223 s each on 16 vCPUs (AMD EPYC, Intel Xeon).", "HSE06 single point, 4 runs (164 atoms): 433 to 554 s each on 16 vCPUs (AMD EPYC)."]}